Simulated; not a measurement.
{"formula": "PbS", "space_group": "Fm-3m", "property": "an insulator's quasiparticle gap, as photoemission measures it", "method": {"name": "G₀W₀, starting from the crystal as relaxed in r²SCAN+rVV10", "program": "dft", "settings": {"start": "PBE"}, "as_run": ["G₀W₀ from PBE, by the DFT code, on the structure that r²SCAN+rVV10 relaxed in the DFT code, with the screening's full dependence on frequency and without spin–orbit coupling or phonons."], "by_quantity": ["band gap, least direct gap: G₀W₀ from PBE"], "in_general": "One step of many-body perturbation theory corrects a starting functional's band edges for screened exchange and correlation. Excitons, phonons and spin–orbit coupling, which usually lower absorption edges, are left out. Started from r²SCAN it averaged 0.1 eV above 24 simple solids' measured gaps, and started from HSE06 0.3, scattering by 0.2. From r²SCAN, shallow filled d levels left gaps too narrow, by 1.4 eV in CuCl and 0.5 in ZnO, probably partly because our basis is incomplete. The DFT code calculates the quasiparticle levels. Our own scripts extrapolate them in plane waves and k-points, interpolate the corrections onto the crystal's denser bands, and for heavy atoms may estimate spin–orbit coupling from its effect in r²SCAN.", "caveats": ["One step of GW depends on its start. From PBE it usually leaves gaps too narrow, most with shallow filled d levels, or where it more than doubles PBE's gap."]}, "notes": ["G₀W₀ from PBE, by the DFT code, on the structure that r²SCAN+rVV10 relaxed in the DFT code, with the screening's full dependence on frequency and without spin–orbit coupling or phonons."], "structure": {"cell": {"a": 5.941}, "sites": [["Pb", "4a", 0, 0, 0], ["S", "4b", 0.5, 0.5, 0.5]], "relaxed_in": "r²SCAN+rVV10", "starting_structure": "a measured one from the Crystallography Open Database"}, "values": {"band_gap_by_G₀W₀_from_PBE_in_eV": 0.78, "least_direct_gap_by_G₀W₀_from_PBE_in_eV": 0.78, "excess_of_the_least_direct_gap_over_the_band_gap_by_G₀W₀_from_PBE_in_eV": 0}, "notes_on_the_results": {"notes": ["Band gap by G₀W₀: 0.78 eV, direct, at L.", "In PBE, G₀W₀'s two edge states lie 0.38 eV apart. With bare exact exchange in place of PBE's exchange and correlation they would lie 4.5 eV apart, so screening takes back 3.7 eV. The quasiparticles' weights Z are 0.75 at the top and 0.78 at the bottom.", "Convergence: 1000 k-points, with the screening and the empty bands cut off at 100 eV, give an unconverged 0.55 eV. Extrapolating the mesh, from 512 and 1000 points, changes that by +0.02 eV. Extrapolating the basis, by runs with harder PAW files and cutoffs of up to 600 eV on a coarser mesh, changes it by +0.21 eV. The numerical error is about ±0.06 eV, mostly from the basis.", "Spin–orbit coupling narrows r²SCAN's gap by 0.50 eV."], "on_the_method": {"caveats": ["The numerical error is about ±0.06 eV, mostly from the basis."], "uncertainty_of_the_calculation": {"band gap": "0.06 eV"}}}, "run_times": {"this_calculation": ["G₀W₀@PBE quasiparticle energies with their ground state, 6 runs (2 atoms): from 2 s (2×2×2 k-mesh, 129 bands, 100 eV screening cutoff) to 2.2 min (2×2×2 k-mesh, 1,764 bands, 600 eV screening cutoff) on 4 vCPUs (AMD EPYC), summing to 5.5 min.", "G₀W₀@PBE quasiparticle energies with their ground state (2 atoms, 10×10×10 k-mesh, 129 bands, 100 eV screening cutoff): 3.1 min on 16 vCPUs (AMD EPYC).", "r²SCAN+rVV10 single point with band energies (2 atoms, 432 k-points, bands at 69 k-points): 2 s on 4 vCPUs (AMD EPYC).", "r²SCAN single point, 2 runs (2 atoms): 1 s (9×9×9 k-mesh) and 2 s (6×6×6 k-mesh) on 4 vCPUs (Intel Xeon).", "r²SCAN single point with band energies, 3 runs (2 atoms): from 1 s (432 k-points, bands at 12 k-points) to 6 s (7×7×7 k-mesh, bands at 6 k-points) on 4 vCPUs (Intel Xeon), summing to 12 s.", "r²SCAN+SOC single point with band energies, 2 runs (2 atoms, 7×7×7 k-mesh): 4 s (bands at 6 k-points) and 17 s (with a search for the band edges over many further k-points) on 4 vCPUs (Intel Xeon).", "Together these used 74 vCPU-minutes."]}}